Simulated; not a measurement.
{"formula": "TaCrB4", "space_group": "P6/mmm", "property": "altermagnetism and spin splitting", "method": {"name": "r²SCAN", "program": "dft", "known_error": "Its classing of a given order agreed with a second analysis for all 137 antiferromagnets in our tests, so it is as sure as the calculated order and structure."}, "notes": ["The values leave out spin–orbit coupling.", "The remaining notes are on the crystal's structure and ground state.", "r²SCAN puts the magnetic metals Cr, Fe and Co too low in energy beside many of their compounds, so one that has been made can seem unstable, most of all where that element is among its competing phases.", "r²SCAN can give a metal moments that are too large, or that the real one lacks, and can choose the wrong order."], "structure": {"cell": {"a": 3.041, "c": 6.433}, "sites": [["Ta", "1a", 0, 0, 0], ["Cr", "1b", 0, 0, 0.5], ["B", "4h", "1/3", "2/3", 0.2618]], "relaxed_in": "r²SCAN", "starting_structure": "a calculated one from the Materials Project"}, "values": {"is_altermagnet": false, "largest_spin_moment_within_a_sphere_μB": 2.44}, "ground_state": {"method": "r²SCAN", "program": "dft", "energy_above_hull_meV_per_atom": 7, "magnetic_order": "antiferromagnetic"}, "notes_on_the_results": {"notes": ["In the calculated order, spins are parallel out to 6.08 Å, and opposed in all of the Cr–Cr pairs at 6.43 Å and in all at 7.12 Å. The real crystal's pattern can be another.", "It isn't an altermagnet, since a translation takes one spin's atoms to the other's, which makes the two spins' bands the same at every k-point. None of the orders that were searched is one."]}}